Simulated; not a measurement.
{"formula": "Mg5Bi", "space_group": "R32", "property": "electric field gradients and quadrupole couplings", "method": {"name": "r²SCAN", "program": "dft", "known_error": "In our tests on 74 crystals, 83 quadrupole couplings of various elements lay typically 10% from the measured ones, and within 25% four times in five, though small ones can be far off."}, "notes": ["The gradients are for atoms at rest. Vzz is the tensor's principal value of largest size. A coupling is the size of eQVzz/h, for the isotope's tabulated quadrupole moment Q (Stone, IAEA, INDC(NDS)-0833, 2021, and for Bi arXiv:2503.19488). A site's number counts its element's sites in the structure's order. The gradients are calculated with harder PAW data than usual, which can change the gradients at elements other than Bi by about a tenth.", "Spin–orbit coupling is left out, which can move the gradients at and beside Bi. In our tests it moved some heavy elements' by next to nothing, and Bi's in Bi₂Se₃ by over half."], "caution": "Some of these results are doubtful; see the notes after them.", "structure": {"cell": {"a": 5.575, "c": 15.932}, "sites": [["Mg", "6c", 0, 0, 0.1695], ["Mg", "9d", 0.6691, 0, 0], ["Bi", "3b", 0, 0, 0.5]], "relaxed_in": "r²SCAN", "starting_structure": "a calculated one from the Alexandria database"}, "values": {"sites": {"Mg1": {"Vzz_1e21_V_per_m2": -0.54, "asymmetry": 0.0, "isotope": "25Mg", "quadrupole_coupling_size_MHz": 2.58, "highest_NQR_line_MHz": 0.774}, "Mg2": {"Vzz_1e21_V_per_m2": 0.82, "asymmetry": 0.44, "isotope": "25Mg", "quadrupole_coupling_size_MHz": 3.94, "highest_NQR_line_MHz": 1.14}, "Bi": {"Vzz_1e21_V_per_m2": -7.16, "asymmetry": 0.0, "Vzz_axis": "along c", "isotope": "209Bi", "quadrupole_coupling_size_MHz": 73.0, "highest_NQR_line_MHz": 12.2}}}, "ground_state": {"method": "r²SCAN", "program": "dft", "energy_above_hull_meV_per_atom": 117, "magnetic_order": "none"}, "notes_on_the_results": {"notes": ["At Bi, a coarser mesh of k-points changes the gradient by 9%.", "By Löwdin's projections, Bi's p orbital along the axis of Vzz holds 1.53 electrons, and the two across it 1.50 each on average. These counts move charge from anions to cations, so they compare only between sites with like neighbours, and to about 0.03 electron. In our tests an imbalance of under 0.2 electron followed the gradient poorly.", "At Mg1 and Mg2, a coarser mesh of k-points may change the gradient by up to a quarter, or by 0.04 × 10²¹ V/m² where it is small.", "The remaining notes are on the crystal's structure and ground state.", "Another structure of this formula, one from Alexandria in space group Cmmm, lies 41 meV per atom below the crystal."]}, "run_times": {"this_property": ["r²SCAN single point with electric field gradients (6 atoms, 15×15×15 k-mesh, 800 eV cutoff): 33 s on 16 vCPUs (Intel Xeon).", "r²SCAN single point with electric field gradients (6 atoms, 1,600 k-points, 800 eV cutoff): 73 s on 4 vCPUs (Intel Xeon).", "r²SCAN single point (6 atoms, 675 k-points): 20 s on 4 vCPUs (Intel Xeon).", "Together these used 15 vCPU-minutes."]}}